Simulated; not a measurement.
{"formula": "Ag3BiO3", "space_group": "I4_1", "property": "point defect", "of": {"defect": "interstitial O"}, "method": {"name": "HSE06 supercell at one k-point, with the atoms held where r²SCAN left them after a search in PBEsol, and corrected for its size", "program": "VASP 6.6.1, with our DFT code for the band gap and the permittivities, and pydefect 0.10.1 for the correction"}, "notes": ["Charges from 0 to −2 were calculated, in a supercell of 112 atoms whose images lie 11.0 Å apart. There, at one mean-value k-point, away from Γ, VASP relaxed nine defect structures with PBEsol, and then, with r²SCAN, the best at each charge that the defect held. A relaxation stops, often at its first step in the second functional, once it is predicted to gain under 4 meV more in the first or 8 meV in the second, and that gain is counted. One that runs out of steps may have up to 50 meV left. The size correction (after Kumagai and Oba) uses a static permittivity of 15.0 to 17.0 by axis.", "Only its likeliest places were calculated, so a lower one may have been missed. Only the nearest neighbours are listed, so longer bonds may be left out.", "In such a compound of Bi, HSE06's gap may be too wide as well as too narrow, and the levels' depths err with it.", "The remaining notes are on the crystal's structure and ground state.", "r²SCAN puts Cu's and Ag's filled d levels too high, so such a compound's gap is typically 0.8 to 1.5 eV too narrow, and can close."], "caution": "Some of these results are doubtful; see the notes after them.", "structure": {"cell": {"a": 14.276, "c": 8.783}, "sites": [["Ag", "8b", 0.0001, 0.2295, 0], ["Ag", "8b", 0.0263, 0.5886, 0.1168], ["Ag", "8b", 0.054, 0.4095, 0.7849], ["Ag", "8b", 0.0595, 0.9169, 0.2253], ["Ag", "8b", 0.1449, 0.1965, 0.7666], ["Ag", "8b", 0.1492, 0.7158, 0.2464], ["Bi", "8b", 0.0986, 0.7783, 0.6299], ["Bi", "8b", 0.0994, 0.2716, 0.3777], ["O", "8b", 0.0376, 0.9075, 0.6637], ["O", "8b", 0.0354, 0.3994, 0.3377], ["O", "8b", 0.0443, 0.2822, 0.6525], ["O", "8b", 0.0429, 0.7945, 0.3617], ["O", "8b", 0.1254, 0.245, 0.1317], ["O", "8b", 0.1277, 0.7558, 0.8762]], "relaxed_in": "r²SCAN", "starting_structure": "a measured one from the Crystallography Open Database"}, "values": {"host_band_gap_eV": 2.62, "stable_charges": [0, -2], "further_charges_may_be_stable": true, "transition_levels": [{"charges": "0/-2", "above_valence_band_eV": 1.19, "below_conduction_band_eV": 1.43}]}, "ground_state": {"method": "r²SCAN", "program": "our DFT code", "energy_above_hull_meV_per_atom": 3, "magnetic_order": "none"}, "notes_on_the_results": {"notes": ["VASP then ran HSE06 on four of the defect's structures and on the perfect cell, with the atoms held. Those are the states that were stable in r²SCAN or might become so, and the hybrid hasn't tested any other charge. The valence-band top is the perfect cell's highest level, moved by r²SCAN's step from its k-point to the true top, and the gap of 2.6 eV is HSE06's by our DFT code. These values leave out spin–orbit coupling, which narrows the ground state's gap by 0.08 eV.", "As the Fermi level rises through the gap, the defect's charge goes from 0 to −2. (0/−2) lies 1.19 eV above the valence-band top and 1.43 eV below the conduction-band bottom. It takes more than one electron at once (negative U), and there the charge −1 lies 0.20 eV higher. No positive state was found to be stable in the gap.", "Counting from the valence-band top, the study from r²SCAN's energies, in the same gap, has (0/−1) at 0.92 eV; (−1/−2) at 1.23 eV.", "At a charge of −2, it has 2 Bi at 2.19 to 2.25 Å, 2 Ag at 2.24 to 2.31 Å and 2 O at 2.61 to 2.66 Å. At a charge of 0, it has 1 O at 1.49 Å.", "At a charge of 0, HSE06 leaves a force of 1.1 eV/Å, net of any in the perfect cell, on an atom, so that state might gain up to some tenths of an eV by relaxing.", "No run was made at a positive charge, since the search stops where PBEsol shows no level of the defect's own for more holes, so such a state isn't ruled out."], "on_the_method": {"known_error": "This sort of defect wasn't checked systematically, but donors' levels deeper than 0.1 eV were 0.3 eV from measured ones on average, and anion vacancies' 0.5 eV."}}, "run_times": {"this_property": ["Our DFT code, HSE06 single point with band energies (56 atoms, 2×2×2 k-mesh, bands at 2 k-points): 8.8 min on 32 vCPUs (Intel Xeon).", "Our DFT code, r²SCAN single point with band energies (56 atoms, 24 k-points, bands at 4 k-points): 39 s on 16 vCPUs (Intel Xeon).", "Our DFT code, r²SCAN DFPT Γ-point phonons, permittivity and Born charges with their ground state (56 atoms, 3×3×3 k-mesh, further k-points of its own for the field's response): 21 min on 16 vCPUs (Intel Xeon).", "pydefect, finite-size charge corrections, 16 runs: 2 to 7 s each on 4 vCPUs (AMD EPYC), summing to 50 s.", "Its runs, timed or not, include those on the perfect crystal, and the semilocal search for the defect's structures."]}}